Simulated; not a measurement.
{"property": "migration barrier of a dopant or an impurity", "host": "SrTiO3", "host_structure": "tetragonal", "guest": "S", "defect": "interstitial S", "charge": 0, "unpaired_electrons": 0, "choice_of_charge": "A rough first look in r²SCAN tried the charges +2, 0 and −2, and set aside −2, for which it had no lowest form that held its carriers. This one was taken as the lowest of the rest over part of the gap. It needn't be the stable one at a given Fermi level.", "definition": "The highest point of the lowest path that was found on which the guest can travel without end in at least one direction, counted from the defect's lowest form (a form is a relaxed local minimum), at a fixed charge and spin. As for diffusion in equilibrium, the path needn't pass through that form, though a guest that starts there has to get out of it first. The guest may take a host atom's site while that atom stays beside it (within 3.3 Å for the lowest form, unless the path has a lower one, and about 4.7 Å on the way, or 0.3 Å more in the larger cell). It leaves out the energy to form the defect, and any trapping at others.", "method": "Plane-wave PAW DFT in our DFT code, on the host's r²SCAN lattice, with the supercell fixed and all atoms free. Forms were relaxed from many starts and joined by climbing-image elastic bands, in r²SCAN at 420 eV, in 80 sites with one mean-value k-point. The search then went on from its low forms and hops in 270 sites with one mean-value k-point. In all it took 166 relaxations and 139 bands in r²SCAN. r²SCAN's barrier is from single points on the deciding structures, at 520 eV with 2×2×2 k-points. HSE06's adds to each of those the change from r²SCAN to HSE06 in the 80-site cell, where both relaxed the forms and the bands. HSE06 had no search of its own. The barrier has no spin polarisation. Single points at 420 eV, with the searches' k-points, then tested the lowest form and the highest saddle against r²SCAN's triplet and, if that lay under 2.5 eV above, against a start with opposite spins. Warnings about magnetism can come from those. There is no zero-point, thermal, spin–orbit or added dispersion term.", "known_errors": "Against measured barriers of interstitials, r²SCAN missed 13 in covalent semiconductors, mostly silicon, by 0.11 eV on average (at worst 0.75 too low); 5 of H, Li and He in TiO₂, SnO₂ and In₂O₃ by 0.42 eV on average (at worst 1.15 too low); and 10 loosely measured ones, most in nitrides, by 0.43 eV on average (at worst 1.15 too low). HSE06 did about as well. None was of a halogen or in HfO₂, ZrO₂ or Al₂O₃, and a measured barrier can include trapping or be along a harder direction. The search can miss a lower form or path. A second one, with other random starts and twice the effort, moved 3 of 97 barriers by over 0.1 eV. VASP, on the same structures, came within 0.02 eV of 18 r²SCAN barriers of closed-shell defects in hosts with a gap, on average, and 0.11 at worst.", "migration_barrier_eV": {"r2SCAN": 0.8, "HSE06": 0.78}, "r2SCAN_barrier_is_for_travel": "in all three dimensions, to within about 0.05 eV", "directions": {"about": "These are r²SCAN's as relaxed, and those by extent count from form A. Directions and planes are in the conventional cell, and stand for their equivalents, which together may span more dimensions than one path does. All but the lowest had a lighter search, and so are upper bounds.", "r2SCAN_barriers_by_extent_of_travel_eV": {"within the (0 0 1) plane": 0.8, "in all three dimensions": 0.82}, "if_it_never_rests_on_a_host_site": {"r2SCAN_barrier_eV": 0.83, "from_a_form_whose_r2SCAN_energy_is_eV": 0.02, "which_is": "S 0.6 Å from a site of O, with a displaced O atom 1.6 Å from it. Nearest to the guest are 1 O at 1.63 Å."}}, "path": {"about": "Structures and energies here are r²SCAN's as relaxed, before the final single points, and energies count from form A. A letter stands for all of a form's copies by symmetry, and a hop may be taken either way. Up to five of the lowest forms are listed, with those on the path. Other atoms than those named may lie well off their sites.", "forms": {"A": {"r2SCAN_energy_eV": 0.0, "is": "S 0.5 Å from a site of O, with a displaced O atom 1.6 Å from it. Nearest to the guest are 1 O at 1.63 Å."}, "B": {"r2SCAN_energy_eV": 0.01, "is": "S 0.5 Å from a site of O, with a displaced O atom 1.6 Å from it. Nearest to the guest are 1 O at 1.63 Å."}, "C": {"r2SCAN_energy_eV": 0.02, "is": "S 0.5 Å from a site of O, with a displaced O atom 1.6 Å from it. Nearest to the guest are 1 O at 1.63 Å."}, "D": {"r2SCAN_energy_eV": 0.02, "is": "S 0.6 Å from a site of O, with a displaced O atom 1.6 Å from it. Nearest to the guest are 1 O at 1.63 Å."}, "E": {"r2SCAN_energy_eV": 0.03, "is": "S 0.4 Å from a site of O, with a displaced O atom 1.6 Å from it. Nearest to the guest are 1 O at 1.63 Å."}, "F": {"r2SCAN_energy_eV": 0.03, "is": "S 0.6 Å from a site of O, with a displaced O atom 1.6 Å from it. Nearest to the guest are 1 O at 1.63 Å."}, "G": {"r2SCAN_energy_eV": 0.08, "is": "S 1.0 Å from a site of O. Nearest to the guest are 1 O at 1.65 Å."}, "H": {"r2SCAN_energy_eV": 0.1, "is": "S 1.0 Å from a site of O. Nearest to the guest are 1 O at 1.65 Å."}}, "hops": [{"hop": 1, "between": ["H", "A"], "largest_moves": "O by 1.4 Å and S by 1.1 Å", "r2SCAN_energies_along_it_eV": [0.08, 0.1, 0.14, 0.8, 0.09, 0.1, 0.02], "is_the_highest": true}, {"hop": 2, "between": ["F", "A"], "largest_moves": "S by 1.9 Å", "r2SCAN_energies_along_it_eV": [0.03, 0.09, 0.29, 0.52, 0.2, 0.06, 0.02]}, {"hop": 3, "between": ["F", "G"], "largest_moves": "O by 0.7 Å, O by 0.6 Å, O by 0.5 Å and S by 0.5 Å", "r2SCAN_energies_along_it_eV": [0.03, 0.09, 0.1, 0.12, 0.1]}], "a_sequence_of_hops_that_repeats": [1, 1, 2, 3, 3, 2], "at_the_highest_saddle": "Nearest to the guest are 1 O at 1.62 Å."}, "r2SCAN_as_relaxed_by_sites_in_the_supercell_eV": {"80": 0.82, "270": 0.8, "80, for the larger cell's form and saddle": 0.88}, "structures": {"about": "The cells are the host's r²SCAN ones. The atoms are those within 4.5 Å of the guest, in Å from it, as r²SCAN relaxed them. The saddle needn't lie beside the lowest form.", "space_group": "I4/mcm (140)", "conventional_cell_ang": [[5.518, 0.0, 0.0], [0.0, 5.518, 0.0], [0.0, 0.0, 7.827]], "supercell_ang": [[-16.554, 0.0, 0.0], [0.0, 16.554, 0.0], [8.277, -8.277, -11.741]], "lowest_form": ["S 0.00 0.00 0.00", "O 1.09 -1.00 0.69", "Ti 0.38 -0.34 -2.22", "Ti 0.41 -0.28 2.37", "O -0.99 1.13 -2.05", "Sr -2.71 -0.27 0.17", "Sr 0.48 2.74 0.18", "O 1.86 1.16 -1.85", "O -1.01 1.18 2.41", "O 1.77 1.19 2.02", "O -0.95 -1.64 -2.30", "O -0.94 -1.58 2.39", "O 1.75 -1.59 -1.95", "Sr 0.35 -3.20 0.10", "Sr 3.27 -0.16 0.10", "O -2.17 2.47 0.15", "O -2.18 -2.79 0.09", "O 1.89 -1.67 2.71", "Ti -2.33 2.45 -1.79", "Ti -2.32 2.46 2.14", "O 0.65 0.02 -3.97", "O 3.24 2.61 0.12", "O 0.57 -0.01 4.20", "Ti -2.39 -3.00 -1.80", "O 3.15 -2.84 0.16", "O -3.75 1.17 -1.72", "Ti 3.11 2.49 -1.81", "Ti -2.38 -3.01 2.14", "O -3.76 1.18 2.01", "O -3.73 -1.59 -1.84", "O -0.95 3.91 -1.89"], "highest_saddle": ["S 0.00 0.00 0.00", "O 0.12 -1.38 -0.84", "Ti 0.58 -0.80 2.00", "O -0.81 0.89 2.12", "Sr 0.64 2.53 -0.42", "Ti 0.52 -0.55 -2.53", "Sr -2.55 -0.72 -0.38", "O -0.93 0.68 -2.57", "O 2.06 0.66 1.81", "O -0.88 -1.99 1.95", "O -2.10 2.08 -0.30", "O 1.82 0.79 -2.25", "O 1.82 -2.06 1.54", "Sr 3.24 -0.62 -0.32", "Ti -2.14 2.09 1.64", "O -0.91 -2.11 -2.83", "Sr 0.58 -3.61 -0.26", "O 2.03 -1.94 -2.36", "Ti -2.23 2.15 -2.27", "O -2.07 -3.30 -0.31", "O 3.30 2.09 -0.29", "O 0.78 -0.68 3.80", "O -3.56 0.69 1.60", "O -0.91 3.59 1.67", "Ti 3.23 2.08 1.65", "O -0.80 3.46 -2.32", "O 1.86 3.47 1.61", "Sr 0.58 2.18 3.67", "Sr -2.29 -0.62 3.63", "O -3.68 0.77 -2.20", "Ti -2.25 -3.40 1.59", "O 0.74 -0.63 -4.35", "O -3.66 -2.06 1.59"]}, "warnings_in_any_run_including_those_set_aside": {"cutoff_below_recommended": "The cutoff of 420 eV is below the recommended 500 eV.", "changed_orbitals": "An atom's p, d or f electrons moved to other orbitals or atoms between two SCF runs.", "barrier_in_doubt": "The path is highest at an end point, so it has no barrier, to the accuracy of force_tolerance.", "neb_end_point": "The last end point is at least 0.173 eV higher than another geometry on the same side of the energy maximum, so the barrier from this end point is underestimated.", "lost_moment": "An atom or the cell lost its initial magnetic moment."}, "run_times": ["a first look at one charge, with several r²SCAN relaxations side by side, in our DFT code (81 atoms): 215 s on 16 vCPUs (AMD EPYC).", "a stretch of the search, which is many r²SCAN relaxations and elastic bands, in our DFT code, 9 runs (81 to 271 atoms): 853 to 7,323 s each on 16 vCPUs (AMD EPYC).", "r²SCAN single point, in our DFT code, 2 runs (81 atoms): 18 to 19 s each on 16 vCPUs (AMD EPYC).", "r²SCAN single point, at the higher cutoff and on the finer mesh, in our DFT code, 6 runs (271 atoms): 333 to 442 s each on 16 vCPUs (AMD EPYC).", "relaxations in r²SCAN and then in HSE06, in our DFT code, 3 runs (81 atoms): 86 to 111 s each on 16 vCPUs (AMD EPYC).", "elastic bands in r²SCAN and then in HSE06, with their ends' relaxations, in our DFT code, 3 runs (81 atoms): 448 to 800 s each on 16 vCPUs (AMD EPYC).", "HSE06 single point, in our DFT code (81 atoms): 56 s on 16 vCPUs (AMD EPYC).", "r²SCAN single points that test a closed shell against spin-polarised states, in our DFT code (271 atoms): 913 s on 16 vCPUs (AMD EPYC).", "r²SCAN and HSE06 single points that test a closed shell against spin-polarised states, in our DFT code, 2 runs (81 atoms): 161 to 170 s each on 16 vCPUs (AMD EPYC)."]}